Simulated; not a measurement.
{"formula": "C16H8O3", "space_group": "P-1", "property": "orbital make-up of the electronic states", "method": {"name": "r²SCAN+rVV10, with Löwdin's projections of the states", "program": "our DFT code", "known_error": "In our tests on 61 crystals, our DFT code and VASP agreed within 0.05 eV on a centre and 1 point on a share nine times in ten, but another choice of orbitals often changes a share by 10 to 60% of itself, and typically moves a centre by 0.1 eV, or by 0.3 for an early metal's d and 0.7 for a metal's p."}, "notes": ["Our DFT code projects the states on free atoms' orbitals, made orthogonal by Löwdin's method, and our own script averages over energy, so counts and shares are approximate.", "A shell's centre is the mean energy of the middle 80% of its filled states, over all its element's atoms, and its marks are the means around their 10% and 90% points. Its count includes its share of the bonds, so a formally empty shell has one too.", "What a shell has below the lowest energy that is counted, as in the 2s bands of N, O and F, is left out, so its count can be short.", "Energies are from the valence-band top, and states are counted down to −12 eV. A shell may have gaps between its marks, so its centre is a mean and needn't be a level. Weight in a distant band can pull a mark far out, and the centre too.", "The shares of the highest filled and the lowest empty state are means over any states that are degenerate with them. Those within 0.3 eV can differ, since a flatter band nearby can outweigh that state.", "The rest of the states lies in shells that aren't named, such as most elements' outer s, or in no orbital, as between the atoms.", "The remaining notes are on the crystal's structure and ground state.", "In a crystal of molecules, the gap in r²SCAN+rVV10 was typically 35 to 45% narrower than by G₀W₀ in our tests."], "structure": {"cell": {"a": 6.926, "b": 7.253, "c": 11.313, "alpha": 87.85, "beta": 78.6, "gamma": 82.28}, "sites": [["C", "2i", 0.0176, 0.1385, 0.2141], ["C", "2i", 0.091, 0.5937, 0.2128], ["C", "2i", 0.1017, 0.3062, 0.7614], ["C", "2i", 0.1622, 0.7344, 0.6099], ["C", "2i", 0.1762, 0.779, 0.8089], ["C", "2i", 0.183, 0.2602, 0.6404], ["C", "2i", 0.2155, 0.2564, 0.8503], ["C", "2i", 0.254, 0.5035, 0.2037], ["C", "2i", 0.2539, 0.7708, 0.9131], ["C", "2i", 0.2863, 0.701, 0.702], ["C", "2i", 0.3755, 0.1718, 0.6095], ["C", "2i", 0.4065, 0.1636, 0.8179], ["C", "2i", 0.4441, 0.4039, 0.2008], ["C", "2i", 0.4447, 0.6791, 0.9065], ["C", "2i", 0.4757, 0.6087, 0.6934], ["C", "2i", 0.4883, 0.123, 0.6978], ["H", "2i", 0.0932, 0.2968, 0.5727], ["H", "2i", 0.1534, 0.2908, 0.9438], ["H", "2i", 0.1721, 0.8358, 0.9959], ["H", "2i", 0.3606, 0.9455, 0.3262], ["H", "2i", 0.4379, 0.1425, 0.5156], ["H", "2i", 0.4402, 0.4561, 0.389], ["H", "2i", 0.4944, 0.1211, 0.8858], ["H", "2i", 0.4882, 0.3312, 0.0145], ["O", "2i", 0.0182, 0.1661, 0.3361], ["O", "2i", 0.1608, 0.0604, 0.1492], ["O", "2i", 0.1941, 0.6906, 0.5062]], "relaxed_in": "r²SCAN+rVV10", "starting_structure": "a measured one from the Crystallography Open Database"}, "values": {"filled_shells": {"C 2p": {"electrons_per_atom": 2.7, "centre_eV": -4.92, "lower_mark_eV": -9.7, "upper_mark_eV": -1.2}, "H 1s": {"electrons_per_atom": 0.7, "centre_eV": -5.84, "lower_mark_eV": -9.9, "upper_mark_eV": -3.2}, "O 2p": {"electrons_per_atom": 4.4, "centre_eV": -4.4, "lower_mark_eV": -8.1, "upper_mark_eV": -1.6}}, "shares_within_0.3_eV_of_the_valence_band_top_percent": {"C 2p": 97, "O 2p": 3, "the rest": 1}, "shares_within_0.3_eV_of_the_conduction_band_bottom_percent": {"C 2p": 76, "O 2p": 22, "the rest": 2}, "shares_of_the_highest_filled_state_percent": {"C 2p": 99, "O 2p": 1}, "shares_of_the_lowest_empty_state_percent": {"C 2p": 78, "O 2p": 20, "the rest": 2}}, "ground_state": {"method": "r²SCAN+rVV10", "program": "our DFT code", "energy_above_hull_meV_per_atom": 292, "magnetic_order": "none"}, "notes_on_the_results": {"notes": ["The remaining notes are on the crystal's structure and ground state.", "Its volume ends 7% smaller than in the measured structure from which it began. The calculation leaves out thermal and zero-point expansion."]}, "run_times": {"this_property": ["Our DFT code, r²SCAN+rVV10 single point with density of states (54 atoms, 48 k-points, 360-point k-mesh for the density of states): 2.1 min on 16 vCPUs (AMD EPYC)."]}}